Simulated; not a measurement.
{"formula": "Rb2CdSiTe4", "space_group": "I-42m", "property": "relaxed structure and formation energy", "method": {"name": "r²SCAN+rVV10", "program": "dft", "known_error": "On compounds with a large volume per atom in our tests, it missed measured formation enthalpies by 0.06 eV per atom and volumes by 1.7% on average. Its competing phases and elements may have used any of our builds. Put on one zero, their energies agreed within 0.13 meV per atom in nine of ten, but about one magnetic run in fifty ended in another state."}, "notes": ["A learned potential took the relaxation's first steps, and DFT finished it. No distortion of lower symmetry was looked for, except any that an order of spins or orbitals brings, so the crystal may be unstable against one.", "The values with spin–orbit coupling rest on a further run, with no atom moved. All the others leave it out.", "The hull is built from a list of measured and predicted phases of these elements, in the same method. Most of those were relaxed by a learned potential and then loosely by DFT, which in a few left the potential's cell as it was.", "The formation energy is relative to bcc Rb, hcp Cd, diamond Si and trigonal Te.", "Our list of phases has no other structure of this formula, so none was compared.", "The gap in r²SCAN+rVV10 is typically 20 to 30% too narrow, by our tests.", "With spin–orbit coupling a gap in r²SCAN+rVV10 is usually too narrow, so it needn't be nearer the real one than the gap without."], "structure": {"cell": {"a": 8.746, "c": 7.229}, "sites": [["Rb", "4c", 0, 0.5, 0], ["Cd", "2a", 0, 0, 0], ["Si", "2b", 0, 0, 0.5], ["Te", "8i", 0.162, 0.162, 0.2824]], "relaxed_in": "r²SCAN+rVV10", "before_relaxation": {"source": "a calculated one, made by putting other elements into a structure from the Materials Project or the Crystallography Open Database and relaxing it with the learned potential PET-OMat", "space_group": "I-42m", "cell": {"a": 8.973, "c": 7.433}, "sites": [["Rb", "4c", 0, 0.5, 0], ["Cd", "2a", 0, 0, 0], ["Si", "2b", 0, 0, 0.5], ["Te", "8i", 0.1577, 0.1577, 0.2838]]}}, "values": {"formation_energy_eV_per_atom": -0.754, "energy_above_hull_meV_per_atom": 0, "cohesive_energy_eV_per_atom": 2.98, "band_gap_eV": 1.44, "gap_is_direct": false, "least_direct_gap_eV": 1.56, "density_g_per_cm3": 4.94, "volume_Å3_per_atom": 34.56, "magnetic_order": "none", "formation_energy_with_spin_orbit_eV_per_atom": -0.748, "band_gap_with_spin_orbit_eV": 1.19, "least_direct_gap_with_spin_orbit_eV": 1.5, "dimensions_of_bonding": 3, "is_polar": false, "nearest_neighbours_Å": {"Si–Te": 2.55, "Cd–Te": 2.86, "Rb–Rb": 3.61}, "neighbours": {"Rb": "2 Rb at 3.61 Å and 8 Te (4 at 3.64 and 4 at 3.86 Å)", "Cd": "4 Te at 2.86 Å [CdTe₄, with angles of 89 and 121°]", "Si": "4 Te at 2.55 Å [SiTe₄ tetrahedron, angles 104 to 112°]", "Te": "1 Si at 2.55 Å, 1 Cd at 2.86 Å (Si–Te–Cd 84°) and 4 Rb (2 at 3.64 and 2 at 3.86 Å)"}, "shortest_distances_of_other_pairs_Å": {"Cd–Si": 3.61}, "lowest_mixture_of_other_formulas": [{"formula": "Rb3SiTe3", "space_group": "C2/m", "share_of_atoms": 0.35, "formation_energy_eV_per_atom": -0.982, "structure_is_by_analogy": true}, {"formula": "CdTe", "space_group": "F-43m", "share_of_atoms": 0.25, "formation_energy_eV_per_atom": -0.517, "structure_is_from": "the Materials Project"}, {"formula": "Rb2Si2Te5", "space_group": "C2/c", "share_of_atoms": 0.225, "formation_energy_eV_per_atom": -0.585, "structure_is_by_analogy": true}, {"formula": "Rb2SiTe4", "space_group": "P2_1/c", "share_of_atoms": 0.175, "formation_energy_eV_per_atom": -0.715, "structure_is_by_analogy": true}], "energy_above_that_mixture_meV_per_atom": -24}, "notes_on_the_results": {"notes": ["Through its 4 Te, Cd shares edges with 2 Si. Through its 4 Te, Si shares edges with 2 Cd. That count leaves out Rb.", "The relaxed crystal is itself among the listed phases, one from Alexandria.", "No moments survive from a start with parallel spins.", "The band gap is indirect, from Γ to the zone-boundary point k = (1, 0, 0). The least direct gap lies at the zone-boundary point k = (1, 0, 0). Here k is in the reciprocal axes of the conventional cell."]}, "run_times": {"relaxation_and_ground_state": ["r²SCAN+rVV10 single point, 3 runs (8 atoms): from 8 s (3×3×3 k-mesh) to 14 s (144 k-points) on 4 vCPUs (Intel Xeon 6975P-C), summing to 33 s.", "r²SCAN+rVV10 relaxation (8 atoms, 32 k-points, 5 steps): 11 s on 4 vCPUs (AMD EPYC 9R45).", "r²SCAN+rVV10 single point with band energies, 2 runs (8 atoms, 32 k-points): 4 s (bands at 6 k-points) and 14 s (bands at 36 k-points) on 4 vCPUs.", "r²SCAN+rVV10+SOC single point with band energies, 2 runs (8 atoms, 3×3×3 k-mesh): 14 s (bands at 8 k-points) and 37 s (with a search for the band edges over many further k-points) on 4 vCPUs.", "Together these used 7.5 vCPU-minutes."]}}